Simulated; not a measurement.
{"formula": "Y6SiS5", "space_group": "C2/m", "property": "electric field gradients and quadrupole couplings", "method": {"name": "r²SCAN", "program": "dft", "known_error": "In our tests on 74 crystals, 83 quadrupole couplings of various elements lay typically 10% from the measured ones, and within 25% four times in five, though small ones can be far off."}, "notes": ["The gradients are for atoms at rest. Vzz is the tensor's principal value of largest size. A coupling is the size of eQVzz/h, for the isotope's tabulated quadrupole moment Q (Stone, IAEA, INDC(NDS)-0833, 2021). A site's number counts its element's sites in the structure's order."], "caution": "Some of these results are doubtful; see the notes after them.", "structure": {"cell": {"a": 6.848, "b": 11.868, "c": 6.848, "beta": 109.44}, "sites": [["Y", "4i", 0.2467, 0, 0.7535], ["Y", "8j", 0.2466, 0.1644, 0.2472], ["Si", "2a", 0, 0, 0], ["S", "2d", 0, 0.5, 0.5], ["S", "4g", 0, 0.3333, 0], ["S", "4h", 0, 0.1679, 0.5]], "relaxed_in": "r²SCAN", "starting_structure": "a calculated one from the Alexandria database"}, "values": {"sites": {"Y1": {"Vzz_1e21_V_per_m2": -4.92, "asymmetry": 0.04}, "Y2": {"Vzz_1e21_V_per_m2": -4.79, "asymmetry": 0.04}, "Si": {"Vzz_1e21_V_per_m2": 0.08, "asymmetry": 0.49}, "S1": {"Vzz_1e21_V_per_m2": -1.3, "asymmetry": 0.58, "Vzz_axis": "at 44° to its shortest bond (to Y)", "isotope": "33S", "quadrupole_coupling_size_MHz": 2.18, "highest_NQR_line_MHz": 1.15}, "S2": {"Vzz_1e21_V_per_m2": 0.81, "asymmetry": 0.06, "Vzz_axis": "at 54° to its shortest bond (to Y)", "isotope": "33S", "quadrupole_coupling_size_MHz": 1.36, "highest_NQR_line_MHz": 0.679}, "S3": {"Vzz_1e21_V_per_m2": -0.88, "asymmetry": 0.23, "Vzz_axis": "at 26° to its shortest bond (to Y)", "isotope": "33S", "quadrupole_coupling_size_MHz": 1.47, "highest_NQR_line_MHz": 0.744}}}, "ground_state": {"method": "r²SCAN", "program": "dft", "energy_above_hull_meV_per_atom": 0, "magnetic_order": "none"}, "notes_on_the_results": {"notes": ["At S1, a coarser mesh of k-points changes the gradient by 6%.", "At S2, a coarser mesh of k-points changes the gradient by 7%.", "At S3, a coarser mesh of k-points changes the gradient by 7%.", "By Löwdin's projections, S1's p orbital along the axis of Vzz holds 1.59 electrons, and the two across it 1.59 each on average; S2's p orbital along the axis of Vzz holds 1.58 electrons, and the two across it 1.58 each on average; S3's p orbital along the axis of Vzz holds 1.59 electrons, and the two across it 1.59 each on average. These counts move charge from anions to cations, so they compare only between sites with like neighbours, and to about 0.03 electron. In our tests an imbalance of under 0.2 electron followed the gradient poorly.", "At Y1, Y2 and Si, a coarser mesh of k-points may change the gradient by up to a quarter, or by 0.04 × 10²¹ V/m² where it is small."]}, "run_times": {"this_property": ["r²SCAN single point with electric field gradients, 2 runs (12 atoms): 10 s (360 k-points) and 16 s (768 k-points) on 16 vCPUs (AMD EPYC).", "r²SCAN single point (12 atoms, 360 k-points): 13 s on 16 vCPUs (AMD EPYC).", "Together these used 10 vCPU-minutes."]}}